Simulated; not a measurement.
{"material": "amorphous Nd₀.₅Zn₀.₅O₀.₉₁N₀.₂₃ on monolayer WSe₂", "family": "amorphous insulators on monolayer channels", "design": {"channel": "WSe2", "host": "Zn", "guest": "Nd", "share": 0.5, "nitrogen": 0.2}, "what": "one periodic stack of amorphous Nd₀.₅Zn₀.₅O₀.₉₁N₀.₂₃ and monolayer WSe₂, with two interfaces", "formula": "Nd31W12Zn31H8N15O59Se24", "method": "A stack is periodic, with one perfect trigonal prismatic sheet of 12 formula units between the two faces of a film of the insulator. The film was melted and quenched alone by the learned potential PET-MAD, with every mass set to 25 u, and four hydrogens on each face, which extra anions balance (two H₂O in an oxide). Restraints kept it within 21 Å, the anions apart, and each hydrogen on an anion near its face. That potential, with D3's dispersion, laid the sheet on the film and set the stack's height. Then r²SCAN+rVV10 relaxed its atoms for up to about eight steps at Γ, and r²SCAN at one other k-point lined up the sheet and the film's middle by the potentials at their atoms. The insulator's edges are medians over 5 cells of the glass alone, which PET-MAD quenched and r²SCAN relaxed. They are from PBE0 with 1/ε∞ of exact exchange, in one snapshot of PET-MAD's zero-point and 300 K vibrations. The sheet is cut from the 2H crystal, as r²SCAN+rVV10 relaxes that. Its edges are the free sheet's in HSE06, each moved as spin–orbit coupling moves r²SCAN's. The code is our DFT code, but for the crystal, the spin–orbit shifts and the glass's ε∞, which are VASP's.", "check_against_measurements": {"summary": "This method failed its check, against 20 barriers for holes by photoemission on MoS₂ and WS₂ of one or more layers. A change of insulator was 1.31 eV off (root mean square), where 0.5 was allowed and predicting no change gives 1.28. The values were 1.0 eV off, and the worst, one each of TiO₂ and ZnO, 2.5 eV. Three changes of channel on silica were 0.95 eV off, against 0.57. Six conduction edges by internal photoemission were from 0.4 eV too low to 1.4 eV too high. These figures are from before hydrogen was tethered to the anions in the melt. The channel's gap, which the barrier for electrons subtracts, is unchecked, as are the density, the permittivity and the bonds.", "properties": {}}, "known_limit": "Where our DFT code holds a lanthanide's 4f shell in the core, it uses pslibrary's PAW files with an added f projector. That projector was set by agreement with VASP, so a repeat in VASP isn't wholly independent.", "caveats": ["The barriers rest on the dipoles of the film's faces, which the potential and the assumed amount of hydrogen set, and the standard errors leave that out. The potential feels no long-range field, and nothing keeps a film unpolarised. So a stack's barriers are for the film's middle, between faces whose own can differ by 2 eV. An insulator that is grown on a sheet may meet it quite differently, and its screening of the sheet's gap isn't included.", "A stack has a gap if r²SCAN gives it over 0.3 eV at its one k-point. The others are averaged in, and the mean is unsound if they are the majority.", "The learned potential treated Nd as La. DFT has Nd with its 4f shell in the core, so the edges leave out any 4f levels.", "By our own rule, a cell is partly crystallised if its cations' strongest Bragg peak is over half a perfect crystal's. Glassy ones have 0.15 to 0.4 of it, and some lie between.", "The hybrid's gaps of these glasses can miss those of real films by about 2 eV either way. Silica's is 9.9 eV against a measured 8.9 (Afanas'ev and Stesmans, 2000).", "The quick quench leaves defects in some films, such as molecules of water, or silicon with under four anions."], "this_stack": {"electron_barrier_ev": 1.467, "hole_barrier_ev": -0.09, "r2scan_gap_at_one_k_point_ev": 0.716}, "mean_of_all_stacks": {"electron_barrier_ev": 1.519, "hole_barrier_ev": -0.146, "percent_with_a_gap": 81.25}, "partly_crystallised": false, "strongest_bragg_peak_of_the_cations": 0.175, "closest_pair_across_without_hydrogen": {"atoms": "Se–O", "angstrom": 2.83}, "hydrogens_on_no_anion": 0, "oxygens_with_two_or_more_hydrogens": 0, "quench_ps": 16.2, "structure_from_learned_potential": {"lattice_angstrom": [[11.424, 0.0, 0.0], [-5.712, 9.894, 0.0], [0.0, 0.0, 26.265]], "sites_fractional": [["W", 0.158, 0.6801, 0.0559], ["Se", 0.8249, 0.3476, 0.9926], ["Se", 0.8241, 0.3458, 0.1183], ["W", 0.3222, 0.0107, 0.055], ["Se", 0.9905, 0.6799, 0.9929], ["Se", 0.9917, 0.6808, 0.1189], ["W", 0.1586, 0.1811, 0.0562], ["Se", 0.8225, 0.8468, 0.9935], ["Se", 0.825, 0.8493, 0.1192], ["W", 0.324, 0.5126, 0.0561], ["Se", 0.9927, 0.1808, 0.9926], ["Se", 0.9919, 0.1808, 0.1199], ["W", 0.4891, 0.8453, 0.056], ["Se", 0.1574, 0.5129, 0.9922], ["Se", 0.1574, 0.5131, 0.1191], ["W", 0.4898, 0.3472, 0.0554], ["Se", 0.1565, 0.0135, 0.9925], ["Se", 0.1585, 0.0138, 0.1192], ["W", 0.6567, 0.6802, 0.0566], ["Se", 0.324, 0.3473, 0.9923], ["Se", 0.3249, 0.3465, 0.1198], ["W", 0.8263, 0.0155, 0.0561], ["Se", 0.4908, 0.6793, 0.9932], ["Se", 0.4895, 0.6793, 0.1196], ["W", 0.6575, 0.1811, 0.0556], ["Se", 0.3241, 0.8448, 0.9917], ["Se", 0.3233, 0.8465, 0.1195], ["W", 0.8241, 0.5138, 0.0564], ["Se", 0.4906, 0.1797, 0.9919], ["Se", 0.4872, 0.1779, 0.1171], ["W", 0.991, 0.8475, 0.0565], ["Se", 0.6585, 0.5145, 0.9931], ["Se", 0.656, 0.5131, 0.119], ["W", 0.9915, 0.3466, 0.0559], ["Se", 0.6576, 0.0144, 0.9935], ["Se", 0.6586, 0.0141, 0.1178], ["O", 0.0499, 0.4664, 0.6866], ["O", 0.7614, 0.231, 0.5291], ["Nd", 0.544, 0.8645, 0.7326], ["Nd", 0.8032, 0.9185, 0.8408], ["O", 0.2475, 0.1746, 0.595], ["Nd", 0.2672, 0.7578, 0.3484], ["O", 0.5777, 0.639, 0.5189], ["Zn", 0.1011, 0.6531, 0.7062], ["Zn", 0.7415, 0.8226, 0.5051], ["O", 0.3975, 0.2683, 0.7134], ["Zn", 0.653, 0.8617, 0.4062], ["Nd", 0.2066, 0.2045, 0.7645], ["Nd", 0.9396, 0.8577, 0.7272], ["O", 0.1562, 0.7957, 0.2708], ["Nd", 0.1618, 0.5132, 0.249], ["Zn", 0.8704, 0.5657, 0.7873], ["O", 0.9421, 0.0507, 0.7737], ["O", 0.9435, 0.9049, 0.6334], ["O", 0.5384, 0.2196, 0.8281], ["O", 0.8016, 0.0677, 0.6562], ["O", 0.3393, 0.3555, 0.495], ["Zn", 0.2544, 0.2504, 0.263], ["O", 0.4191, 0.971, 0.3161], ["N", 0.7923, 0.8173, 0.4366], ["N", 0.9179, 0.797, 0.2415], ["Nd", 0.8576, 0.1175, 0.4776], ["O", 0.9233, 0.6851, 0.3628], ["Nd", 0.3069, 0.0132, 0.249], ["O", 0.1697, 0.9841, 0.7561], ["N", 0.7389, 0.9505, 0.5501], ["O", 0.5345, 0.0338, 0.2236], ["O", 0.8212, 0.7282, 0.8024], ["Zn", 0.5665, 0.8886, 0.5209], ["Nd", 0.0693, 0.3829, 0.3861], ["Nd", 0.4062, 0.9958, 0.466], ["O", 0.0168, 0.3748, 0.8057], ["N", 0.8267, 0.494, 0.8597], ["O", 0.1896, 0.7307, 0.6164], ["Nd", 0.8037, 0.2239, 0.2373], ["O", 0.7042, 0.2348, 0.3159], ["Zn", 0.8882, 0.6771, 0.8715], ["O", 0.1148, 0.0798, 0.2454], ["O", 0.0969, 0.9803, 0.3549], ["Zn", 0.2925, 0.1682, 0.5247], ["O", 0.5953, 0.7156, 0.2437], ["Zn", 0.5811, 0.3796, 0.4168], ["O", 0.808, 0.0193, 0.2439], ["N", 0.5668, 0.534, 0.4045], ["O", 0.0677, 0.6776, 0.7809], ["O", 0.9694, 0.6973, 0.6811], ["O", 0.9592, 0.8599, 0.8866], ["O", 0.3012, 0.4264, 0.254], ["O", 0.5778, 0.7635, 0.8037], ["Zn", 0.077, 0.5096, 0.6106], ["Nd", 0.5622, 0.0413, 0.857], ["O", 0.4821, 0.0073, 0.6758], ["Nd", 0.9186, 0.4622, 0.5012], ["O", 0.3334, 0.476, 0.7634], ["Nd", 0.2722, 0.4947, 0.6792], ["Nd", 0.5575, 0.434, 0.5535], ["O", 0.3746, 0.8699, 0.8131], ["O", 0.9454, 0.5002, 0.2349], ["Nd", 0.8542, 0.477, 0.3173], ["Nd", 0.0152, 0.1268, 0.6148], ["Zn", 0.6997, 0.6155, 0.4623], ["Nd", 0.4018, 0.5775, 0.4551], ["O", 0.0363, 0.1665, 0.4015], ["O", 0.473, 0.733, 0.3782], ["Zn", 0.2023, 0.7037, 0.4843], ["O", 0.2868, 0.4167, 0.3822], ["Zn", 0.3833, 0.226, 0.6435], ["Nd", 0.5541, 0.2032, 0.7393], ["O", 0.2229, 0.8236, 0.4243], ["Nd", 0.5744, 0.8976, 0.2852], ["Nd", 0.0258, 0.8465, 0.4337], ["Zn", 0.3424, 0.6738, 0.5743], ["Zn", 0.017, 0.8294, 0.3077], ["O", 0.3581, 0.6877, 0.2808], ["N", 0.3824, 0.7805, 0.5133], ["N", 0.654, 0.3316, 0.2201], ["Nd", 0.5821, 0.5731, 0.7727], ["O", 0.0361, 0.7082, 0.5045], ["O", 0.4685, 0.17, 0.5273], ["Zn", 0.226, 0.8727, 0.7849], ["O", 0.213, 0.0506, 0.4667], ["Zn", 0.3466, 0.4202, 0.874], ["Zn", 0.0249, 0.2462, 0.8568], ["O", 0.3191, 0.5773, 0.8778], ["O", 0.859, 0.2984, 0.4249], ["Zn", 0.4899, 0.7242, 0.8725], ["O", 0.0317, 0.2064, 0.5318], ["Zn", 0.3487, 0.8335, 0.6532], ["O", 0.2968, 0.7072, 0.7197], ["Zn", 0.9932, 0.6854, 0.2225], ["O", 0.7441, 0.2637, 0.6858], ["Nd", 0.2573, 0.1996, 0.3983], ["O", 0.6608, 0.0702, 0.7762], ["Zn", 0.6992, 0.156, 0.388], ["Nd", 0.6914, 0.7887, 0.622], ["Zn", 0.5505, 0.353, 0.274], ["O", 0.1107, 0.2512, 0.6925], ["Nd", 0.4527, 0.5471, 0.3214], ["N", 0.2236, 0.4827, 0.5889], ["Nd", 0.2181, 0.588, 0.8039], ["N", 0.539, 0.4985, 0.8656], ["O", 0.0875, 0.5476, 0.3296], ["N", 0.5423, 0.1985, 0.413], ["Zn", 0.501, 0.1586, 0.3402], ["Nd", 0.7814, 0.4783, 0.6615], ["O", 0.1531, 0.5243, 0.4584], ["N", 0.8382, 0.1797, 0.8755], ["O", 0.921, 0.5085, 0.5883], ["O", 0.6273, 0.8923, 0.8932], ["O", 0.7076, 0.4588, 0.7473], ["Nd", 0.6601, 0.1318, 0.6125], ["Zn", 0.7371, 0.6685, 0.2518], ["Zn", 0.2022, 0.3652, 0.5356], ["Nd", 0.9504, 0.0682, 0.3214], ["Zn", 0.9335, 0.9622, 0.2156], ["Nd", 0.0073, 0.7562, 0.5924], ["O", 0.4661, 0.7439, 0.6372], ["N", 0.1903, 0.2499, 0.8588], ["O", 0.9902, 0.2851, 0.2915], ["O", 0.7396, 0.6156, 0.6021], ["O", 0.7317, 0.0048, 0.353], ["O", 0.6835, 0.753, 0.7098], ["Zn", 0.8748, 0.3611, 0.8597], ["N", 0.3823, 0.2167, 0.3032], ["Nd", 0.8996, 0.2232, 0.7296], ["N", 0.7098, 0.4592, 0.4863], ["Zn", 0.7339, 0.6329, 0.3666], ["O", 0.6194, 0.9928, 0.4486], ["N", 0.67, 0.5303, 0.3009], ["Zn", 0.636, 0.2591, 0.4872], ["Zn", 0.6294, 0.3944, 0.8582], ["O", 0.5722, 0.3078, 0.6242], ["H", 0.5405, 0.0116, 0.1886], ["H", 0.5904, 0.2667, 0.1934], ["H", 0.7099, 0.4203, 0.2014], ["H", 0.5269, 0.6671, 0.2183], ["H", 0.5867, 0.5602, 0.8959], ["H", 0.8284, 0.1624, 0.9138], ["H", 0.1844, 0.1786, 0.8835], ["H", 0.0109, 0.893, 0.9174]]}, "structure_after_r2scan": {"lattice_angstrom": [[11.424, 0.0, 0.0], [-5.712, 9.894, 0.0], [0.0, 0.0, 26.265]], "sites_fractional": [["W", 0.1561, 0.6801, 0.0526], ["Se", 0.8237, 0.3487, 0.9889], ["Se", 0.8232, 0.3464, 0.1165], ["W", 0.3215, 0.0122, 0.051], ["Se", 0.9887, 0.6801, 0.9894], ["Se", 0.9901, 0.6812, 0.1168], ["W", 0.1578, 0.182, 0.0527], ["Se", 0.821, 0.8481, 0.9896], ["Se", 0.8232, 0.8494, 0.1169], ["W", 0.3225, 0.5136, 0.0527], ["Se", 0.9911, 0.1818, 0.9891], ["Se", 0.9913, 0.1817, 0.1166], ["W", 0.4891, 0.8473, 0.052], ["Se", 0.1562, 0.5137, 0.9886], ["Se", 0.1563, 0.5142, 0.1167], ["W", 0.4891, 0.3488, 0.0521], ["Se", 0.1546, 0.0141, 0.9886], ["Se", 0.1575, 0.014, 0.1159], ["W", 0.6558, 0.682, 0.0531], ["Se", 0.3232, 0.3489, 0.9884], ["Se", 0.3236, 0.3476, 0.1167], ["W", 0.8239, 0.0154, 0.0527], ["Se", 0.4891, 0.6802, 0.9889], ["Se", 0.4884, 0.6813, 0.1163], ["W", 0.657, 0.1818, 0.0523], ["Se", 0.3221, 0.8453, 0.9878], ["Se", 0.3226, 0.8478, 0.1158], ["W", 0.8229, 0.514, 0.0533], ["Se", 0.4901, 0.1817, 0.9881], ["Se", 0.4859, 0.1788, 0.114], ["W", 0.9886, 0.8475, 0.053], ["Se", 0.658, 0.516, 0.9893], ["Se", 0.6552, 0.5151, 0.1162], ["W", 0.99, 0.348, 0.0527], ["Se", 0.6566, 0.015, 0.9889], ["Se", 0.6569, 0.0138, 0.1151], ["O", 0.0552, 0.4583, 0.6872], ["O", 0.7632, 0.2433, 0.5342], ["Nd", 0.5704, 0.8672, 0.7225], ["Nd", 0.8081, 0.9136, 0.8375], ["O", 0.2339, 0.1677, 0.5952], ["Nd", 0.2825, 0.7681, 0.3515], ["O", 0.5794, 0.6677, 0.5269], ["Zn", 0.0946, 0.6458, 0.6998], ["Zn", 0.7685, 0.8575, 0.5007], ["O", 0.3788, 0.2289, 0.7158], ["Zn", 0.643, 0.8655, 0.4072], ["Nd", 0.1925, 0.179, 0.7632], ["Nd", 0.927, 0.849, 0.7221], ["O", 0.1596, 0.8017, 0.2781], ["Nd", 0.1548, 0.5048, 0.2638], ["Zn", 0.8769, 0.5564, 0.7766], ["O", 0.9347, 0.0414, 0.7701], ["O", 0.9441, 0.8995, 0.6293], ["O", 0.5479, 0.207, 0.8242], ["O", 0.7918, 0.0364, 0.6611], ["O", 0.3473, 0.3609, 0.5022], ["Zn", 0.2561, 0.2468, 0.2632], ["O", 0.4342, 0.97, 0.3146], ["N", 0.7957, 0.8162, 0.4361], ["N", 0.9165, 0.7985, 0.2454], ["Nd", 0.8562, 0.1435, 0.4836], ["O", 0.9284, 0.6975, 0.3685], ["Nd", 0.3147, 0.0151, 0.2521], ["O", 0.1445, 0.9593, 0.7566], ["N", 0.7495, 0.9689, 0.5484], ["O", 0.5404, 0.0441, 0.2226], ["O", 0.8218, 0.7244, 0.796], ["Zn", 0.5648, 0.8735, 0.5271], ["Nd", 0.076, 0.3894, 0.3957], ["Nd", 0.4105, 0.9962, 0.4657], ["O", 0.0272, 0.3685, 0.8002], ["N", 0.8347, 0.4886, 0.8506], ["O", 0.182, 0.7289, 0.63], ["Nd", 0.7954, 0.2373, 0.2489], ["O", 0.7012, 0.2441, 0.3235], ["Zn", 0.8869, 0.6694, 0.8608], ["O", 0.1366, 0.0782, 0.2355], ["O", 0.0896, 0.9961, 0.3568], ["Zn", 0.2933, 0.1647, 0.5265], ["O", 0.5908, 0.7014, 0.2411], ["Zn", 0.5655, 0.3847, 0.4267], ["O", 0.8213, 0.0404, 0.2419], ["N", 0.5628, 0.5465, 0.4126], ["O", 0.0765, 0.6653, 0.7739], ["O", 0.9447, 0.6772, 0.6828], ["O", 0.9481, 0.8459, 0.8837], ["O", 0.299, 0.4234, 0.2642], ["O", 0.592, 0.7742, 0.7996], ["Zn", 0.0947, 0.5131, 0.6106], ["Nd", 0.5682, 0.0255, 0.8439], ["O", 0.4855, 0.0112, 0.6787], ["Nd", 0.9054, 0.4753, 0.5027], ["O", 0.3402, 0.4582, 0.7672], ["Nd", 0.2598, 0.4678, 0.6843], ["Nd", 0.544, 0.4577, 0.5595], ["O", 0.3637, 0.8536, 0.8125], ["O", 0.9394, 0.4939, 0.2484], ["Nd", 0.8624, 0.4825, 0.3371], ["Nd", 0.0121, 0.1186, 0.6146], ["Zn", 0.6942, 0.6247, 0.4705], ["Nd", 0.3958, 0.5782, 0.4612], ["O", 0.008, 0.1672, 0.4094], ["O", 0.4517, 0.7235, 0.3901], ["Zn", 0.199, 0.7067, 0.4853], ["O", 0.2842, 0.4104, 0.3869], ["Zn", 0.3681, 0.2131, 0.6445], ["Nd", 0.5624, 0.2036, 0.7343], ["O", 0.2229, 0.8275, 0.4255], ["Nd", 0.5756, 0.8882, 0.2739], ["Nd", 0.0314, 0.8555, 0.4366], ["Zn", 0.3595, 0.6854, 0.5756], ["Zn", 0.0199, 0.8402, 0.3121], ["O", 0.3647, 0.6851, 0.2865], ["N", 0.3839, 0.7825, 0.5112], ["N", 0.6522, 0.3388, 0.2199], ["Nd", 0.5885, 0.574, 0.7677], ["O", 0.0317, 0.7165, 0.5061], ["O", 0.4504, 0.1324, 0.5355], ["Zn", 0.2202, 0.8644, 0.7835], ["O", 0.2155, 0.0565, 0.4661], ["Zn", 0.3518, 0.4197, 0.853], ["Zn", 0.0303, 0.2395, 0.852], ["O", 0.3275, 0.5765, 0.8717], ["O", 0.8591, 0.3488, 0.4215], ["Zn", 0.4981, 0.7238, 0.8683], ["O", 0.0299, 0.2223, 0.5382], ["Zn", 0.3535, 0.8352, 0.6573], ["O", 0.3352, 0.693, 0.7159], ["Zn", 0.9868, 0.6779, 0.2367], ["O", 0.7466, 0.2558, 0.6767], ["Nd", 0.2609, 0.1962, 0.3967], ["O", 0.6707, 0.072, 0.7677], ["Zn", 0.6835, 0.1967, 0.4023], ["Nd", 0.7054, 0.7927, 0.6155], ["Zn", 0.5582, 0.3577, 0.2806], ["O", 0.1009, 0.2342, 0.6916], ["Nd", 0.4534, 0.5519, 0.3314], ["N", 0.2564, 0.5004, 0.5952], ["Nd", 0.2331, 0.5929, 0.7976], ["N", 0.547, 0.4935, 0.8564], ["O", 0.0974, 0.5562, 0.3406], ["N", 0.5068, 0.1997, 0.4144], ["Zn", 0.4924, 0.1495, 0.3423], ["Nd", 0.7745, 0.4659, 0.654], ["O", 0.1446, 0.5188, 0.4688], ["N", 0.8421, 0.1707, 0.8687], ["O", 0.938, 0.5126, 0.5888], ["O", 0.6336, 0.8887, 0.8937], ["O", 0.703, 0.4508, 0.7412], ["Nd", 0.6567, 0.0935, 0.6144], ["Zn", 0.7382, 0.6676, 0.2612], ["Zn", 0.2071, 0.3685, 0.5429], ["Nd", 0.9354, 0.073, 0.3302], ["Zn", 0.9419, 0.971, 0.2231], ["Nd", 0.004, 0.7488, 0.5947], ["O", 0.508, 0.8153, 0.6244], ["N", 0.1945, 0.2401, 0.8533], ["O", 0.9875, 0.2924, 0.3029], ["O", 0.7542, 0.6222, 0.5969], ["O", 0.7143, 0.9375, 0.3407], ["O", 0.6764, 0.7388, 0.7016], ["Zn", 0.8817, 0.3539, 0.8513], ["N", 0.3816, 0.2112, 0.3043], ["Nd", 0.898, 0.217, 0.7276], ["N", 0.6869, 0.4553, 0.4941], ["Zn", 0.7362, 0.6509, 0.3755], ["O", 0.6359, 0.0252, 0.439], ["N", 0.6725, 0.5325, 0.3117], ["Zn", 0.6174, 0.2652, 0.5091], ["Zn", 0.6358, 0.3869, 0.8488], ["O", 0.5535, 0.3374, 0.6274], ["H", 0.5546, 0.0496, 0.1864], ["H", 0.5839, 0.2917, 0.1915], ["H", 0.7127, 0.4356, 0.2079], ["H", 0.5059, 0.6262, 0.2297], ["H", 0.5838, 0.5459, 0.8896], ["H", 0.8219, 0.1486, 0.9065], ["H", 0.1993, 0.1797, 0.8808], ["H", 0.0051, 0.8787, 0.9132]]}, "definitions": "The barrier for holes is the channel's valence edge less the insulator's, and that for electrons is the insulator's conduction edge less the channel's. By our own rule, the glass's valence edge passes over one filled level for every 20 anions, which in oxides usually puts it 0.2 to 0.7 eV under the highest, and with nitrogen can put it further. Its conduction edge passes over up to as many empty levels that are spread over fewer than ten atoms.", "run_times": ["r²SCAN and HSE06 on the channel in our DFT code, 2 runs (3 to 12 atoms): 24 to 45 s each on 16 vCPUs (AMD EPYC, Intel Xeon).", "melt, quench and vibrations of the glass with PET-MAD, 6 runs (111 atoms): 987 to 1,291 s each on 4 vCPUs (Intel Xeon).", "r²SCAN relaxation of the glass in our DFT code, with no result: 482 s on 16 vCPUs (AMD EPYC).", "r²SCAN relaxation of the glass in our DFT code, 5 runs (111 atoms): 195 to 603 s each on 16 vCPUs (AMD EPYC).", "levels of the glass in our DFT code, once with HSE06 and twice with dielectric-dependent PBE0, 5 runs (111 atoms): 433 to 662 s each on 16 vCPUs (AMD EPYC, Intel Xeon).", "melt and quench of the film with PET-MAD, 16 runs (144 atoms): 1,011 to 2,957 s each on 4 vCPUs (AMD EPYC, Intel Xeon).", "relaxation of the sheet on the film with PET-MAD and D3, 16 runs (180 atoms): 258 to 596 s each on 4 vCPUs (AMD EPYC, Intel Xeon).", "r²SCAN+rVV10 relaxation of the stack in our DFT code, 16 runs (180 atoms): 125 to 251 s each on 16 vCPUs (AMD EPYC)."]}